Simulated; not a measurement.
{"formula": "MgHf2Pd9", "space_group": "P4/mmm", "property": "relaxed structure and formation energy", "method": {"name": "r²SCAN", "program": "dft", "known_error": "On alloys and other crystals with few anions or none in our tests, it missed measured formation enthalpies by 0.05 eV per atom and volumes by 1.5% on average. Its competing phases and elements may have used any of our builds. Put on one zero, their energies agreed within 0.13 meV per atom in nine of ten, but about one magnetic run in fifty ended in another state."}, "notes": ["A learned potential took the relaxation's first steps, and DFT finished it. No distortion of lower symmetry was looked for, except any that an order of spins or orbitals brings, so the crystal may be unstable against one.", "The values with spin–orbit coupling rest on a further run, with no atom moved. All the others leave it out.", "The hull is built from a list of measured and predicted phases of these elements, in the same method. Most of those were relaxed by a learned potential and then loosely by DFT, which in a few left the potential's cell as it was.", "In our tests the cohesive energies of 22 transition metals missed by 0.4 eV per atom on average, and a compound carries its elements' errors in proportion.", "The states at the Fermi level are averaged over about 0.1 eV.", "A label such as Pd1 counts that element's sites, in the structure's order.", "The formation energy is relative to hcp Mg, hcp Hf and fcc Pd (ferromagnetic in r²SCAN, unlike the real metal; the moments lower that metal by about 10 meV per Pd atom).", "Our list of phases has no other structure of this formula, so none was compared."], "values": {"formation_energy_eV_per_atom": -0.768, "energy_above_hull_meV_per_atom": 0, "cohesive_energy_eV_per_atom": 5.05, "band_gap_eV": 0.0, "states_at_fermi_level_per_eV_per_atom": 0.41, "unenhanced_sommerfeld_coefficient_mJ_per_K2_per_mol_of_atoms": 0.97, "density_g_per_cm3": 11.86, "volume_Å3_per_atom": 15.62, "magnetic_order": "none", "formation_energy_with_spin_orbit_eV_per_atom": -0.766, "band_gap_with_spin_orbit_eV": 0.0, "states_at_fermi_level_with_spin_orbit_per_eV_per_atom": 0.42, "dimensions_of_bonding": 3, "is_polar": false, "nearest_neighbours_Å": {"Hf–Pd": 2.75, "Pd–Pd": 2.79, "Mg–Pd": 2.81}, "neighbours": {"Mg": "12 Pd at 2.81 Å [cuboctahedron]", "Hf": "12 Pd (4 at 2.75, 4 at 2.81 and 4 at 2.85 Å) [cuboctahedron]", "Pd1": "4 Mg at 2.81 Å and 8 Pd at 2.81 Å [cuboctahedron]", "Pd2": "8 Pd (4 at 2.79 and 4 at 2.81 Å) and 4 Hf at 2.85 Å [cuboctahedron]", "Pd3": "8 Pd (4 at 2.79 and 4 at 2.80 Å) and 4 Hf at 2.81 Å [cuboctahedron]", "Pd4": "2 Hf at 2.75 Å, 8 Pd (2 at 2.80 and 6 at 2.81 Å) and 2 Mg at 2.81 Å [cuboctahedron]"}, "shortest_distances_of_other_pairs_Å": {"Mg–Hf": 3.89, "Mg–Mg": 3.97, "Hf–Hf": 3.97}, "lowest_mixture_of_other_formulas": [{"formula": "MgHf3Pd12", "space_group": "P4/mmm", "share_of_atoms": 0.667, "formation_energy_eV_per_atom": -0.803, "structure_is_from": "Alexandria"}, {"formula": "MgHfPd6", "space_group": "P4/mmm", "share_of_atoms": 0.333, "formation_energy_eV_per_atom": -0.697, "structure_is_from": "Alexandria"}], "energy_above_that_mixture_meV_per_atom": 0}, "structure": {"cell": {"a": 3.975, "c": 11.865}, "sites": [["Mg", "1a", 0, 0, 0], ["Hf", "2g", 0, 0, 0.3277], ["Pd", "1c", 0.5, 0.5, 0], ["Pd", "2e", 0, 0.5, 0.5], ["Pd", "2h", 0.5, 0.5, 0.3346], ["Pd", "4i", 0, 0.5, 0.1679]], "relaxed_in": "r²SCAN", "before_relaxation": {"source": "a calculated one from the Alexandria database", "space_group": "P4/mmm", "cell": {"a": 4.005, "c": 11.955}, "sites": [["Mg", "1a", 0, 0, 0], ["Hf", "2g", 0, 0, 0.3284], ["Pd", "1c", 0.5, 0.5, 0], ["Pd", "2e", 0, 0.5, 0.5], ["Pd", "2h", 0.5, 0.5, 0.3346], ["Pd", "4i", 0, 0.5, 0.168]]}}, "notes_on_the_results": {"notes": ["The relaxed crystal is itself among the listed phases, one from Alexandria.", "No lower state came from starting with parallel spins."]}, "run_times": {"relaxation_and_ground_state": ["The learned potential PET-MAD, first guess at the structure, which DFT may not use (12 atoms): 16 s on 4 vCPUs (Intel Xeon).", "r²SCAN single point, 5 runs (12 atoms): from 11 s (243 k-points, light settings) to 29 s (486 k-points) on 4 vCPUs, summing to 98 s.", "r²SCAN relaxation (12 atoms, 196 k-points, 5 steps): 11 s on 16 vCPUs (AMD EPYC).", "r²SCAN single point with band energies (12 atoms, 256 k-points, bands at 126 k-points): 11 s on 16 vCPUs (AMD EPYC).", "r²SCAN single point with density of states (12 atoms, 150 k-points, 1,200-point k-mesh for the density of states): 15 s on 16 vCPUs (AMD EPYC).", "r²SCAN+SOC single point with density of states (12 atoms, 150 k-points, 1,200-point k-mesh for the density of states): 37 s on 16 vCPUs (AMD EPYC).", "Together these used 27 vCPU-minutes."]}}